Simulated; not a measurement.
{"formula": "SrAl2O(BO3)2", "space_group": "R-3c", "property": "vacancy", "of": {"defect": "Al vacancy", "charge": 0}, "method": {"name": "r²SCAN supercell, relaxed in a fixed cell", "program": "dft", "known_error": "In 25 pure metals the vacancy's energy was 0.3 eV from the measured one on average and up to 1.1 eV off, and five vacancies other than O's in compounds with a gap were 0.2 to 1.1 eV too low; no alloy or metallic compound was checked, and of magnetic compounds only two oxides, whose O vacancies were 0.3 and 0.9 eV too high."}, "notes": ["Only the neutral defect was calculated, though in a crystal with a gap a charged one may cost less.", "The remaining notes are on the crystal's structure and ground state.", "The gap in r²SCAN is typically 20 to 30% too narrow, by our tests."], "values": {"formation_energy_with_its_atom_put_in_its_element_eV": null, "element_as": null, "change_of_net_moment_muB": null}, "structure": {"cell": {"a": 4.915, "c": 47.997}, "sites": [["Sr", "6b", 0, 0, 0], ["Al", "12c", 0, 0, 0.215], ["B", "12c", 0, 0, 0.1327], ["O", "6a", 0, 0, 0.25], ["O", "36f", 0.0293, 0.4229, 0.0327]], "relaxed_in": "r²SCAN", "starting_structure": "a measured one from the Crystallography Open Database"}, "ground_state": {"method": "r²SCAN", "program": "dft", "energy_above_hull_meV_per_atom": 22, "magnetic_order": "none"}, "notes_on_the_results": {"notes": ["Its energy isn't settled. Of the 62 atoms over 5.2 Å away, it moves 2 by more than the 0.5 Å that is allowed. The largest such move is O's 0.60 Å, so the supercell may be too small for it, or the crystal unstable. In a supercell of 96 atoms that repeats every 9.8 Å, the calculation gave 11.66 eV for the vacancy, against fcc Al (space group Fm-3m). The cell's net moment changed by 1.00 μB. A lone vacancy's energy in this crystal may be very different, so nothing here counts as a value. A learned potential (PET-OMat) gave DFT its first guess. Four further starting structures for DFT had a new bond between two of the vacancy's anions, or one anion moved into the empty site. One of the first kind gave the lowest form."]}, "run_times": {"this_property": ["The learned potential PET-OMat, relaxations of a supercell with a vacancy (95 atoms, 1 defect position): 4.3 min on 16 vCPUs (AMD EPYC).", "r²SCAN relaxation in a fixed cell, 14 runs (4 k-points): from 16 s (95 atoms, 11 steps) to 4.9 min (95 atoms, spin-polarised, 18 steps) on 16 vCPUs, summing to 17 min.", "r²SCAN single point, 15 runs: from 18 s to 71 s (both of those: 95 atoms, 4 k-points, spin-polarised) on 16 vCPUs, summing to 11 min.", "r²SCAN single point, 2 runs (24 atoms): 7 s (16 k-points) and 15 s (64 k-points) on 4 vCPUs (Intel Xeon).", "Together these used 8.6 vCPU-hours.", "Its runs, timed or not, include those on the perfect crystal, but not any shared ones behind its element's energy."]}}